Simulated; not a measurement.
{"formula": "CdIn4As4S", "space_group": "R3m", "property": "point defect", "of": {"defect": "Cd vacancy"}, "method": {"name": "r²SCAN+rVV10 supercell at one k-point, searched from several starting structures in PBEsol, corrected for its size, and set against HSE06's band edges", "program": "VASP 6.6.1, with our DFT code for the band edges and the permittivity, and pydefect 0.10.1 for the correction", "known_error": "This sort of defect wasn't checked systematically, but donors' levels deeper than 0.1 eV were 0.4 eV from measured ones on average, and anion vacancies' 0.6 eV; formation energies were 0.5 eV off for Schottky and Frenkel pairs, nearly all in halides, and a like calculation of neutral oxygen vacancies was 0.8 eV off."}, "notes": ["At a charge of 0 or above, the vacancy's holes can bond the anions around it in many ways. So further starting structures brought those anions together, or moved one towards the empty site. The most promising new structures, if any, were also relaxed in r²SCAN+rVV10, and count where it finds them clearly lower. A still lower one isn't ruled out."], "caution": "Some of these results are doubtful; see the notes after them.", "structure": {"cell": {"a": 4.275, "c": 52.262}, "sites": [["Cd", "3a", 0, 0, 0], ["In", "3a", 0, 0, 0.1996], ["In", "3a", 0, 0, 0.3983], ["In", "3a", 0, 0, 0.6003], ["In", "3a", 0, 0, 0.7988], ["As", "3a", 0, 0, 0.1489], ["As", "3a", 0, 0, 0.5496], ["As", "3a", 0, 0, 0.7481], ["As", "3a", 0, 0, 0.9504], ["S", "3a", 0, 0, 0.3504]], "relaxed_in": "r²SCAN+rVV10", "starting_structure": "a calculated one from the Materials Project"}, "values": {"host_band_gap_eV": 0.47, "stable_charges": [0, -1, -2], "transition_levels": [{"charges": "0/-1", "above_valence_band_eV": 0.04, "below_conduction_band_eV": 0.44, "kind": "shallow acceptor"}, {"charges": "-1/-2", "above_valence_band_eV": 0.15, "below_conduction_band_eV": 0.32, "kind": "shallow acceptor"}], "formation_energy_with_fermi_level_at_valence_band_top_eV": {"0": 2.27, "-1": 2.3, "-2": 2.45}, "formation_energy_with_fermi_level_in_mid_gap_eV": 1.98, "growth_for_these_energies": {"favours_the_defect": "most", "chemical_potentials_from_elements_at_0_K_eV": {"Cd": -0.67}, "in_equilibrium_with": ["the phases into which the crystal would decompose, in its place", "elemental As", "solid InAs from the Materials Project", "solid CdS from the Materials Project", "solid CdIn₂S₄ from the Materials Project"]}, "opposite_growth": {"chemical_potentials_from_elements_at_0_K_eV": {"Cd": 0.0}, "in_equilibrium_with": ["the phases into which the crystal would decompose, in its place", "elemental Cd"], "adds_to_formation_energy_eV": 0.66}}, "ground_state": {"method": "r²SCAN+rVV10", "program": "our DFT code", "energy_above_hull_meV_per_atom": 13, "magnetic_order": "none"}, "notes_on_the_results": {"notes": ["Charges from +4 to −2 were calculated, in a supercell of 70 atoms whose images lie 11.3 Å apart. There, at one mean-value k-point, away from Γ, VASP relaxed 25 defect structures with PBEsol, and then, with r²SCAN+rVV10, the best at each charge that the defect held. A relaxation stops, often at its first step in the second functional, once it is predicted to gain under 4 meV more in the first or 8 meV in the second, and that gain is counted. One that runs out of steps may have up to 50 meV left. The size correction (after Kumagai and Oba) uses a static permittivity of 12.6 to 12.9 by axis, from our DFT code's perturbation theory with r²SCAN. That functional gives this crystal a direct gap of only 0.19 eV, so the permittivity is a rough one, from a coarse k-mesh that avoids the points of high symmetry.", "Aligned by the mean electrostatic potential, HSE06's valence-band top lies 0.14 eV below r²SCAN+rVV10's, and its conduction-band bottom 0.17 eV above r²SCAN+rVV10's, whose gap is 0.16 eV with the supercell's settings. Unless it is said below, a deep level stays put while those edges move, so its depth changes by that edge's shift.", "The level (0/−1) is shallow: no deeper state of its hole was found by a search that began in PBEsol, and a hydrogen-like model with a calculated band mass of 0.44 free-electron masses binds it by roughly 0.036 eV. The level (−1/−2) is shallow: no deeper state of its hole was found by a search that began in PBEsol, and a hydrogen-like model with a calculated band mass of 0.44 free-electron masses binds it by roughly 0.15 eV.", "At a charge of −2, its nearest As (at first 2.59 Å away) moves about 0.4 Å inwards, and its 3 nearest S (at first 2.62 Å away) move by under 0.05 Å on average.", "These energies put the crystal 13 meV per atom above its competing phases of other formulas, which is within the functional's error, so it is taken as level with them, which narrows the chemical potentials' range or fixes them.", "With the Fermi level at the valence-band top, the formation energy is 3.81 eV at a charge of +4, 3.42 eV at +3, 3.35 eV at +2 and 3.67 eV at +1. By these runs those charges are never stable, and in a larger cell the defect may not keep them.", "The remaining notes are on the crystal's structure and ground state.", "In r²SCAN+rVV10, a gap as narrow as this crystal's is often half the real one, or less."]}, "run_times": {"this_property": ["Our DFT code, r²SCAN single point, 2 runs (10 atoms): 8 s (49 k-points) and 16 s (169 k-points) on 4 vCPUs (AMD EPYC).", "Our DFT code, r²SCAN single point with band energies, 4 runs (10 atoms, 100 k-points): from 12 s (bands at 8 k-points) to 32 s (bands at 55 k-points) on 4 vCPUs, summing to 70 s.", "Our DFT code, HSE06 single point (10 atoms, 64 k-points): 59 s on 16 vCPUs (AMD EPYC).", "Our DFT code, HSE06 single point with band energies (10 atoms, 64 k-points, bands at 3 k-points): 1.8 min on 16 vCPUs (AMD EPYC).", "Our DFT code, r²SCAN DFPT permittivity and Born charges with their ground state (10 atoms, 25 k-points): 3.0 min on 4 vCPUs (AMD EPYC 9R45).", "Our DFT code, r²SCAN DFPT Γ-point phonons with their ground state (10 atoms, 25 k-points): 42 min on 4 vCPUs (Intel Xeon 6975P-C).", "pydefect, finite-size charge corrections, 27 runs: 2 to 3 s each on 4 vCPUs (AMD EPYC), summing to 61 s.", "Its runs, timed or not, include those on the perfect crystal, and any on an element, but not those behind its hull of competing phases."]}}